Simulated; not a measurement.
{"subject": "Segregation of W in place of Ti to the coincidence interface of C54 TiSi2(001) with Si-terminated 3C-SiC(111)", "series": ["Guests in place of Ti at the coincidence interface of C54 TiSi2(001) with Si-terminated 3C-SiC(111), in which the guest changes", "W in place of Ti at the interfaces of TiSi2 (C54), in which the other material or the faces that meet changes"], "method": "Plane-wave PAW r²SCAN, at a cutoff of 390 eV, with no spin–orbit coupling, zero-point energy or entropy. The periodic cell has 119 sites and one guest for every 0.59 nm² of the interface, 8.2 Å from its images. Its size is fixed, and its second interface, whose atoms are held, is 14.9 Å away across the TiSi2. The learned potential PET-MAD proposed forms at the interface from 38 starts. r²SCAN relaxed 6 of those forms, mostly the likeliest to be lowest. The perfect crystal, in a cell of 96 sites, was searched likewise. Throughout, the perfect crystal included, the guest replaces one Ti atom. It may prefer another sort of site, which isn't compared here. A guest beside a vacancy wasn't tried, and a large one may lie lower there. Nor was it tried on the sites of the SiC or inside that, where it may lie lower. Relaxations ran to 0.015 eV/Å, looser than the program's default, on 6 k-points with a Gaussian smearing of 0.25 eV. Each energy is a single point on 39 k-points, at a smearing of 0.15 eV, with a search for lower electronic states, extrapolated to no smearing. In those the program solves a few k-points and interpolates to the rest, which isn't its default, and the search's trials take a coarser mesh. The other cells' meshes are about as dense. The other methods are such single points on r²SCAN's lowest structures, scaled to their own volume of TiSi2: PBEsol (390 eV, lengths × 0.996) and RPBE (390 eV, lengths × 1.0114). Neighbours are an element's atoms up to 1.25 times as far as its nearest. A segregation energy is a form's energy less that of the guest's lowest form in the perfect crystal, so a negative one means that the interface binds it. Whether the guest would dissolve or precipitate isn't tested.", "known_errors": "In our tests on 6 cases at interfaces, twice the area moved the lowest segregation energy by 0.04 eV on average (8% of the mean size, and at most 0.11 eV), and the change in the work of separation by 0.07 eV on average (8% of the mean size, and at most 0.18 eV). Harder searches on other potentials found a form over 0.05 eV lower, in the bulk or at the interface, in none of 20 random cases, and on the faces in 4 of 20. None of those tests had a compound wire or SiO2. ", "lab_check": "Too few measurements could be compared to pass or fail our segregation energies at interfaces. Against the only one, a loosely measured enthalpy at Al's interface with Al₂O₃, r²SCAN bound the guest too weakly, by 57% of the measured size.", "clean_interface": {"method": "r²SCAN", "surface_cells_of_wire_and_partner": [3, 7], "angle_between_their_shortest_lattice_vectors_deg": 10.7, "wire_strain_percent": 0, "partner_principal_strains_percent": [1.6, 1.0], "wire_thickness_A": 14.9, "partner_thickness_A": 10.3, "wire_atoms_in_a_full_layer": 9, "wire_atoms_added_at_the_interface": 0, "wires_outer_layers": [{"atoms": 9, "spacing_from_the_partners_first_layer_A": 2.26}], "pairs_across_the_interface": {"Si-C": {"shortest_A": 3.11}, "Si-Si": {"shortest_A": 2.36, "within_2.66_A": {"pairs_per_nm2": 10.2, "mean_A": 2.51}}, "Ti-C": {"shortest_A": 2.49, "within_2.83_A": {"pairs_per_nm2": 3.4, "mean_A": 2.57}}, "Ti-Si": {"shortest_A": 2.61, "within_3.25_A": {"pairs_per_nm2": 15.3, "mean_A": 2.81}}}, "work_of_separation_J_m2": 2.83, "parted_face": "The faces keep the interface's own arrangement or number of atoms, so they aren't both perfect.", "work_of_adhesion_against_a_perfect_face_J_m2": 2.8, "work_of_parting_one_layer_within_the_wire_J_m2": 2.85, "found_by": "learned potentials' searches over translations and the number of the wire's formula units, with the lowest forms relaxed in r²SCAN. The orientation and termination were chosen, and the interface was kept sharp.", "antisites": "The clean interface already has Ti on a site of the crystal's Si (0.8 Å from the plane) and Si on a site of the crystal's Ti (1.4 Å from the plane). Sites here are named by their atoms in the clean cell. So a guest or vacancy in such an atom's place is really on the other sublattice, and its binding includes that antisite's removal, while the other element in its place restores the crystal's order."}, "in_the_perfect_crystal": [{"form": "in place of Ti", "r²SCAN": {"site_without_the_guest": {"neighbours": "10 Si at a mean 2.67 Å and 4 Ti at a mean 3.19 Å", "Voronoi_volume_A3": 14.0}, "guest_to_neighbours_A": {"Si": [2.56, 2.56, 2.56, 2.56, 2.75, 2.75, 2.75, 2.75, 2.77, 2.78], "Ti": [3.19, 3.19, 3.19, 3.19]}, "guest_Voronoi_volume_A3": 14.1, "largest_move_of_the_host_A": 0.04, "guest_Bader_charge_e": 0.14}}], "at_the_interface": [{"form": "in place of Ti, 3.4 Å from the plane", "such_places_per_nm2": 1.7, "r²SCAN": {"site_without_the_guest": {"neighbours": "9 Si at a mean 2.66 Å and 4 Ti at a mean 3.15 Å", "Voronoi_volume_A3": 14.3}, "guest_to_neighbours_A": {"Si": [2.49, 2.5, 2.51, 2.64, 2.68, 2.68, 2.7, 2.73, 2.79], "Ti": [2.91, 3.09, 3.14, 3.35]}, "guest_Voronoi_volume_A3": 14.0, "largest_move_of_the_host_A": 0.34, "guest_Bader_charge_e": 0.02, "segregation_energy_eV": 0.07}}, {"form": "in place of Ti, 1.2 Å from the plane", "such_places_per_nm2": 1.7, "r²SCAN": {"site_without_the_guest": {"neighbours": "9 Si at a mean 2.66 Å, 3 Ti at a mean 3.15 Å and 3 C at a mean 3.53 Å", "Voronoi_volume_A3": 14.4}, "guest_to_neighbours_A": {"Si": [2.49, 2.51, 2.54, 2.61, 2.62, 2.62, 2.67, 2.71, 2.91], "Ti": [3.11, 3.16, 3.17]}, "guest_Voronoi_volume_A3": 14.1, "largest_move_of_the_host_A": 0.11, "guest_Bader_charge_e": 0.02, "segregation_energy_eV": 0.17}}, {"form": "in place of Ti, 3.3 Å from the plane (the tightest site)", "such_places_per_nm2": 1.7, "r²SCAN": {"site_without_the_guest": {"neighbours": "10 Si at a mean 2.66 Å and 4 Ti at a mean 3.19 Å", "Voronoi_volume_A3": 13.9}, "guest_to_neighbours_A": {"Si": [2.53, 2.54, 2.54, 2.55, 2.63, 2.69, 2.71, 2.73, 2.8, 2.81], "Ti": [3.1, 3.2, 3.21, 3.23]}, "guest_Voronoi_volume_A3": 13.8, "largest_move_of_the_host_A": 0.11, "guest_Bader_charge_e": 0.12, "segregation_energy_eV": 0.33}}, {"form": "in place of Ti, 3.2 Å from the plane (the roomiest site)", "such_places_per_nm2": 1.7, "r²SCAN": {"site_without_the_guest": {"neighbours": "11 Si at a mean 2.72 Å and 3 Ti at a mean 3.22 Å", "Voronoi_volume_A3": 14.5}, "guest_to_neighbours_A": {"Si": [2.59, 2.62, 2.64, 2.67, 2.68, 2.72, 2.74, 2.77, 2.81, 2.82, 2.83], "Ti": [3.19, 3.22, 3.27]}, "guest_Voronoi_volume_A3": 14.5, "largest_move_of_the_host_A": 0.07, "guest_Bader_charge_e": 0.26, "segregation_energy_eV": 0.52}}, {"form": "in place of Ti, 1.0 Å from the plane", "such_places_per_nm2": 1.7, "r²SCAN": {"site_without_the_guest": {"neighbours": "10 Si at a mean 2.69 Å, 1 C at a mean 2.65 Å and 3 Ti at a mean 3.31 Å", "Voronoi_volume_A3": 14.4}, "guest_off_that_site_A": 0.47, "guest_to_neighbours_A": {"Si": [2.44, 2.49, 2.54, 2.59, 2.6, 2.61, 2.67, 2.87, 2.94], "Ti": [3.06, 3.16, 3.3], "C": [3.21]}, "guest_Voronoi_volume_A3": 14.3, "largest_move_of_the_host_A": 0.27, "guest_Bader_charge_e": 0.04, "segregation_energy_eV": 0.74}}, {"form": "in place of Ti, 0.8 Å from the plane", "such_places_per_nm2": 1.7, "r²SCAN": {"site_without_the_guest": {"neighbours": "1 C at a mean 2.49 Å, 9 Si at a mean 2.70 Å and 3 Ti at a mean 3.08 Å", "Voronoi_volume_A3": 14.5}, "guest_to_neighbours_A": {"C": [2.44], "Si": [2.55, 2.57, 2.57, 2.59, 2.59, 2.66, 2.67, 2.91], "Ti": [2.89, 3.23, 3.25]}, "guest_Voronoi_volume_A3": 14.2, "largest_move_of_the_host_A": 0.22, "guest_Bader_charge_e": 0.19, "segregation_energy_eV": 0.92}}], "lowest_form": {"segregation_energy_eV": {"r²SCAN": 0.07, "PBEsol": 0.05, "RPBE": 0.01}, "agreement": "In r²SCAN the guest prefers the bulk. In PBEsol and RPBE the value is within 0.05 eV of zero. They span 0.06 eV, or 86% of the largest."}, "cohesion": {"method": "The cell is parted between its two materials by 13 Å of vacuum, with a dipole correction, and relaxed. The change in the work of separation is the guest's energy on the faces less that in its lowest form at the interface (Rice and Wang's measure), so a positive one strengthens it and a negative one embrittles it. This is ideal brittle parting, with no plasticity, and it matters only as far as the guest gathers there. r²SCAN relaxed 4 of the potential's forms on the faces. The two materials stay joined at the cell's second interface.", "lab_check": "This sort missed its lab check, of the sign of a guest's effect on adhesion. With the guest in the lowest form that counted on either face, r²SCAN (in some cases r²SCAN+rVV10) had the right sign in 12 of 13 cases where it lowers a measured adhesion, and in 6 of 11 where it raises one (3 of 11 before we found values on oxides' faces unsound, and stopped counting them). With the guest kept on the wire's face those were 9 of 13 and 9 of 11. Most of the measurements are loose, and a bare face can be far more reactive than a real one.", "doubts": ["Some of these results are doubtful; see the notes after them."], "with_the_guest_on_the_face_of_the_wire": {"form": "in place of Ti, 2.7 Å beneath the outermost plane of the face of TiSi2", "r²SCAN": {"site_without_the_guest": {"neighbours": "9 Si at a mean 2.70 Å and 4 Ti at a mean 3.04 Å", "Voronoi_volume_A3": 14.6}, "guest_to_neighbours_A": {"Si": [2.5, 2.5, 2.62, 2.67, 2.7, 2.7, 2.73, 2.75, 2.86], "Ti": [2.7, 3.11, 3.13, 3.25]}, "guest_Voronoi_volume_A3": 14.2, "largest_move_of_the_host_A": 0.21, "guest_Bader_charge_e": 0.0, "change_in_work_function_eV": 0.03, "segregation_energy_eV": 0.19}, "change_in_work_of_separation_eV_per_guest": {"r²SCAN": 0.12, "PBEsol": 0.09, "RPBE": 0.11}, "at_this_coverage": {"r²SCAN": {"J_m2": 0.03, "percent_of_the_clean_work": 1.2}}, "agreement": "The methods agree on the sign. In r²SCAN, PBEsol and RPBE it raises the work of this parting, which may not be the easiest. They span 0.03 eV, or 25% of the largest."}, "with_the_guest_on_the_face_of_the_other_material": "No form there counted, so there's no value, though that parting may be the easier one.", "notes_on_the_results": {"doubts": ["In r²SCAN, PBEsol and RPBE, on the faces, the cell without the guest is magnetic, and the guest can change its moments."]}}, "structure": {"about": "The lowest form at the interface, relaxed in r²SCAN, in Å, from the guest outwards. The interface is normal to z.", "cell": [[7.115, 4.132, 0.0], [-7.158, 4.132, 0.0], [-0.29, -1.287, 25.18]], "atoms": "W 0.00 0.00 0.00; Si -1.27 0.66 -2.04; Si 1.29 -0.68 -2.03; Si -0.01 1.24 2.18; Si 2.29 -1.29 0.30; Si -2.31 1.34 0.15; Si -0.01 2.68 0.06; Si 0.05 -2.69 0.21; Si 2.38 1.35 0.07; Si -2.40 -1.42 0.20; Ti 0.65 -1.25 2.55; Ti -1.16 -2.07 -1.97; Ti 1.20 2.06 -2.05; Ti -2.35 -0.07 2.39; Si 3.07 0.05 2.22; Si -1.74 -2.57 2.27; Si -2.05 2.59 2.33; Si -3.52 -0.70 -2.00; Si 3.55 0.64 -1.99; Si -1.18 3.46 -1.98; Si -1.13 -0.71 -4.12; Si 1.20 0.65 -4.14; Si -0.64 0.21 4.50; Ti -3.60 2.05 -1.91; Ti -4.73 -0.05 0.14; Ti -1.15 2.06 -4.13; Ti 4.78 -0.02 0.23; Ti 1.24 -2.09 -4.14; Si 2.47 -0.43 4.55; C 0.71 -1.05 5.05; Si -4.61 1.15 2.37; Si 1.38 2.57 4.55; Si -4.70 -1.48 2.26; Si 0.33 -2.91 4.56; Si -3.59 0.66 -4.10; Si 3.66 -0.70 -4.10; Si 1.25 3.47 -4.14; C -0.32 1.94 5.21; C -2.37 -0.42 5.09; Si -2.67 -2.24 4.52; Ti 3.59 2.05 -4.14; C 2.73 1.35 5.17; Si -3.79 0.79 4.62; Si -5.99 0.67 -1.98; Si 0.03 -1.38 -6.24; Si 0.09 1.36 -6.25; C -1.36 -3.40 5.26; Ti -2.34 0.01 -6.23; C 3.76 -1.61 5.26; Ti 2.43 -0.02 -6.24; Si 0.68 -1.03 7.02; Si 5.45 -1.03 4.61; Si -2.40 2.73 -6.24; Si 2.37 2.73 -6.30; Si 5.95 0.66 -4.12; Ti -6.98 -0.14 2.21; Si -0.35 1.93 7.09; Si -2.38 -0.42 7.04; Ti 0.03 4.08 -6.26; C -5.43 0.15 5.28; Si 2.71 1.34 7.07; C 1.01 0.74 7.67; C -1.02 -1.60 7.67; Si -4.68 1.36 -6.29; Si 4.81 1.34 -6.24; Si -1.36 -3.39 7.12; C -2.05 1.33 7.70; Si 3.74 -1.61 7.12; C 2.03 -2.19 7.71; Ti -0.01 0.00 -8.43; Si 0.14 -2.73 -8.27; Si -2.36 -1.44 -8.27; C 4.06 0.16 7.73; C -4.07 -1.02 7.69; Si 2.41 -1.41 -8.36; Si 0.04 2.62 -8.42; Si -2.27 1.45 -8.40; Si 2.49 1.37 -8.38; Si -5.45 0.16 7.13; Si 0.99 0.74 9.58; Ti -4.69 -0.02 -8.54; Ti 4.91 -0.05 -8.42; Si -1.03 -1.60 9.58; Si -2.06 1.34 9.59; Si 2.02 -2.18 9.59; C -0.70 0.16 10.23; Si 4.06 0.17 9.61; Si -4.09 -1.02 9.58; C 2.36 -0.42 10.21; C -7.15 -0.43 7.73; C 1.31 2.52 10.19; C 0.33 -2.78 10.20; Si 1.26 -0.54 -10.51; Si -0.01 -4.56 9.61; Ti -1.10 -2.09 -10.37; Si -1.67 0.39 -10.51; C -2.73 -2.18 10.20; C -3.77 0.76 10.20; Ti 1.32 1.97 -10.68; Si -0.51 3.71 -10.50; Si 3.71 0.50 -10.52; Si -3.52 -1.20 -10.59; Ti -3.54 2.12 -10.58; C 5.41 -1.04 10.23; Si -0.72 0.15 12.14; Si -5.83 1.19 -10.62; Si 2.35 -0.42 12.09; Si 1.32 2.53 12.07; Si 0.30 -2.79 12.10; C 0.98 0.27 -12.41; Si -2.73 -2.20 12.10; C -2.12 0.90 -12.41; Si -3.78 0.77 12.06; C -1.09 -2.08 -12.55; C -0.09 3.19 -12.41; C 3.97 -0.30 -12.41; C 2.94 2.68 -12.48; Si 5.40 -1.00 12.14; C -5.18 1.42 -12.48"}, "run_times": ["relaxations with the learned potential PET-MAD, which propose the guest's sites, 3 runs (96 to 119 atoms): 41 to 214 s each on 16 vCPUs (AMD EPYC, Intel Xeon).", "r²SCAN relaxation, 19 runs (96 to 119 atoms): 55 to 2,196 s each on 8 vCPUs (AMD EPYC, AMD EPYC 9755, Intel Xeon).", "r²SCAN single point, with a search for lower electronic states, in the DFT code, 9 runs (96 to 119 atoms): 317 to 818 s each on 8 vCPUs (AMD EPYC, Intel Xeon).", "PBEsol stresses of the perfect crystal, for its lattice, in the DFT code (6 atoms): 76 s on 16 vCPUs (AMD EPYC).", "PBEsol single point, with a search for lower electronic states, in the DFT code, 4 runs (96 to 119 atoms): 186 to 366 s each on 8 vCPUs (AMD EPYC, Intel Xeon).", "RPBE stresses of the perfect crystal, for its lattice, in the DFT code (6 atoms): 59 s on 16 vCPUs (AMD EPYC).", "RPBE single point, with a search for lower electronic states, in the DFT code, 4 runs (96 to 119 atoms): 189 to 263 s each on 8 vCPUs (AMD EPYC, Intel Xeon).", "r²SCAN single point, with a search for lower electronic states, in the DFT code, 2 runs (119 atoms): 45 to 60 s each on one H200.", "r²SCAN single point, with a search for lower electronic states, in the DFT code, 4 runs (119 atoms): 482 to 1,935 s each on 16 vCPUs (AMD EPYC, Intel Xeon).", "PBEsol single point, with a search for lower electronic states, in the DFT code (119 atoms): 32 s on one H100.", "PBEsol single point, with a search for lower electronic states, in the DFT code (119 atoms): 30 s on one H200.", "RPBE single point, with a search for lower electronic states, in the DFT code (119 atoms): 42 s on one H100.", "RPBE single point, with a search for lower electronic states, in the DFT code (119 atoms): 33 s on one H200."]}